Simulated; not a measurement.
{"formula": "Ba2Gd2O5", "space_group": "P4mm", "property": "spontaneous polarisation and its reversal", "method": {"name": "r²SCAN, by the Berry phase along a path from a relaxed non-polar structure, at 0 K", "program": "The DFT code, with our own scripts for that structure, the path, the branch and the barrier", "known_error": "In our tests on 22 ferroelectric phases, the polarisation at 0 K was typically 28% from the one measured at finite temperature and usually too high, by half or more in all five with barriers under 5 meV per atom. At worst it was 6.6 times the measured one in SrBi₂Ta₂O₉ and 3.5 times in Sn₂P₂S₆, or 1.9 and 2.3 times other published values, which we took up only after seeing those misses. No measurement tests the barrier or the field."}, "notes": ["The polarisation is the change from the reference, a non-polar structure halfway to the reversed crystal, on the one branch that the Berry phase follows over 6 points of a path from there to the crystal, which are interpolated and not relaxed. It is the charge that this route carries, and one that moves other atoms, or turns whole molecules, can give another size or the opposite sign.", "The reference was relaxed with its symmetry held, and is given with its own axes, origin and order of sites.", "The shifts of the crystal's sites run from the reference to the crystal, and are measured from the mean of the O atoms.", "The reference is the top of the path. Another route could be easier.", "The ideal field comes from the path's steepest slope of the energy against the polarisation, with the whole crystal turning over at once. Real crystals switch at far lower fields, by moving the walls between domains, if they don't break down first.", "The remaining notes are on the crystal's structure and ground state.", "The gap in r²SCAN is typically 20 to 30% too narrow, by our tests.", "r²SCAN can choose the wrong magnetic order, or give one to a crystal that really has none."], "caution": "Some of these results are doubtful; see the notes after them.", "structure": {"cell": {"a": 4.452, "c": 8.591}, "sites": [["Ba", "1a", 0, 0, 0], ["Ba", "1a", 0, 0, 0.4594], ["Gd", "1b", 0.5, 0.5, 0.1974], ["Gd", "1b", 0.5, 0.5, 0.6958], ["O", "1b", 0.5, 0.5, 0.9467], ["O", "2c", 0.5, 0, 0.2131], ["O", "2c", 0.5, 0, 0.6284]], "relaxed_in": "r²SCAN", "starting_structure": "a calculated one from the Alexandria database"}, "values": {"spontaneous_polarisation_μC_per_cm2": 30.6, "switching_barrier_upper_bound_meV_per_atom": 11.9, "polar_well_depth_upper_bound_meV_per_atom": 11.9, "ideal_switching_field_upper_bound_MV_per_cm": 5.1, "its_components_along_the_axes_μC_per_cm2": {"c": 30.6}, "quanta_between_branches_μC_per_cm2": {"c": 80.8}, "shifts_along_the_polarisation_Å": {"Ba1": 0.64, "Ba2": 0.29, "Gd1": 0.15, "Gd2": 0.2, "O1": 0.18, "O2": -0.06, "O3": -0.03}, "reference_band_gap_eV": 2.66, "reference_energy_above_the_crystal_meV_per_atom": 11.9, "reference_structure": {"space_group": "P4/mmm", "cell": {"a": 4.452, "c": 8.424}, "sites": [["Ba", "1a", 0, 0, 0], ["Ba", "1b", 0, 0, 0.5], ["Gd", "2h", 0.5, 0.5, 0.2534], ["O", "1c", 0.5, 0.5, 0], ["O", "4i", 0, 0.5, 0.2939]]}}, "ground_state": {"method": "r²SCAN", "program": "dft", "energy_above_hull_meV_per_atom": 105, "magnetic_order": "antiferromagnetic"}, "notes_on_the_results": {"notes": ["The path has a gap at every point that was calculated.", "The search went on to far references, which take a large shear, or a shift of over 1.2 Å for some atom or 0.56 Å as a root mean square. Their paths' values are printed only for comparison, since a real crystal may well not switch by so long a route.", "A far one, in space group P2/m, lies 148 meV per atom above the crystal. Its unrelaxed path's barrier is 148 meV per atom, and it carries 71.0 μC/cm².", "A far one, in space group P2/m, lies 148 meV per atom above the crystal. Its unrelaxed path's barrier is 148 meV per atom, and it carries 9.8 μC/cm².", "The remaining notes are on the crystal's structure and ground state.", "Another structure of this formula, one built by analogy in space group Pbam, lies 55 meV per atom below the crystal."]}, "run_times": {"this_property": ["r²SCAN relaxation, 5 runs (18 atoms, spin-polarised): from 8 s (32 k-points, 2 steps) to 34 s (30 k-points, 12 steps) on 16 vCPUs (AMD EPYC), summing to 93 s.", "r²SCAN single point (18 atoms, 108 k-points, spin-polarised): 48 s on 4 vCPUs (AMD EPYC).", "r²SCAN single point, 2 runs (18 atoms, 147 k-points, spin-polarised): 17 to 19 s each on 16 vCPUs (AMD EPYC).", "r²SCAN single point with band energies, 6 runs (18 atoms, spin-polarised): from 12 s (108 k-points, bands at 13 k-points) to 37 s (147 k-points, bands at 88 k-points) on 16 vCPUs (AMD EPYC), summing to 2.4 min.", "r²SCAN single point with Berry-phase polarisation, 6 runs (18 atoms, 48 k-points, spin-polarised): 1.7 to 2.8 min each on 4 vCPUs (AMD EPYC), summing to 13 min.", "r²SCAN single point with Berry-phase polarisation, 19 runs (18 atoms, 48 k-points, spin-polarised): 50 to 83 s each on 16 vCPUs (AMD EPYC), summing to 20 min.", "The learned potential PET-OMat, screening of polarisation-switching paths (18 atoms, 2 paths): 13 s on 4 vCPUs (Intel Xeon).", "Together these used 7.6 vCPU-hours."]}}